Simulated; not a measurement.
{"formula": "CaPu2Te4", "space_group": "I-42d", "property": "orbital make-up of the electronic states", "method": {"name": "r²SCAN+rVV10, with Löwdin's projections of the states", "program": "our DFT code", "known_error": "In our tests on 61 crystals, our DFT code and VASP agreed within 0.05 eV on a centre and 1 point on a share nine times in ten, but another choice of orbitals often changes a share by 10 to 60% of itself, and typically moves a centre by 0.1 eV, or by 0.3 for an early metal's d and 0.7 for a metal's p."}, "notes": ["Our DFT code projects the states on free atoms' orbitals, made orthogonal by Löwdin's method, and our own script averages over energy, so counts and shares are approximate.", "A shell's centre is the mean energy of the middle 80% of its filled states, over all its element's atoms, and its marks are the means around their 10% and 90% points. Its count includes its share of the bonds, so a formally empty shell has one too.", "Energies are from the valence-band top, and states are counted down to −12 eV, or −17 for Pu 6d, Te 5s and Te 5p. A shell may have gaps between its marks, so its centre is a mean and needn't be a level. Weight in a distant band can pull a mark far out, and the centre too.", "In reality the 5f states of Pu are much changed by spin–orbit coupling and by correlation, which are left out, so their figures are only a rough guide.", "The shares of the highest filled and the lowest empty state are means over any states that are degenerate with them. Those within 0.3 eV can differ, since a flatter band nearby can outweigh that state.", "The rest of the states lies in shells that aren't named, such as most elements' outer s, or in no orbital, as between the atoms. Most metals' empty p shells aren't projected on, so their neighbours' counts and shares take in part of that weight.", "The empty d shell of Ca is projected on for the shares, and not for the counts.", "The d shells of Ca and Pu are wide enough to take in part of the neighbours' states, so their weight in the filled states can be too high.", "These states are calculated without spin–orbit coupling, which would split Te 5p, and could mix or swap the make-up of the band edges.", "The remaining notes are on the crystal's structure and ground state.", "A partly filled 5f shell has several states in r²SCAN, and a calculation can end in one that is up to 0.1 eV per atom above the lowest, with another gap and another ranking of the magnetic orders.", "The ground state's two gaps alone don't show whether spin–orbit coupling has inverted the bands.", "With spin–orbit coupling a gap in r²SCAN+rVV10 is usually too narrow, unless the bands are inverted, so it needn't be nearer the real one than the gap without.", "r²SCAN+rVV10 can choose the wrong magnetic order, or give one to a crystal that really has none."], "caution": "The crystal's structure or ground state is in some doubt; see the notes after the results.", "values": {"filled_shells": {"Pu 6d": {"electrons_per_atom": 2.2, "centre_eV": null, "lower_mark_eV": null, "upper_mark_eV": -1.0}, "Pu 5f": {"electrons_per_atom": 5.4, "centre_eV": -0.82, "lower_mark_eV": -1.7, "upper_mark_eV": -0.2}, "Te 5s": {"electrons_per_atom": 1.6, "centre_eV": -10.77, "lower_mark_eV": -11.4, "upper_mark_eV": -9.1}, "Te 5p": {"electrons_per_atom": 4.5, "centre_eV": -2.37, "lower_mark_eV": -4.0, "upper_mark_eV": -0.8}}, "shares_within_0.3_eV_of_the_valence_band_top_percent": {"Pu 5f": 79, "Te 5p": 16, "Pu 6d": 3, "Ca 3d": 1, "the rest": 1}, "shares_within_0.3_eV_of_the_conduction_band_bottom_percent": {"Pu 5f": 86, "Pu 6d": 6, "Te 5p": 5, "Ca 3d": 1, "Te 5s": 1, "the rest": 1}, "shares_of_the_highest_filled_state_percent": {"Pu 5f": 45, "Te 5p": 43, "Pu 6d": 9, "Ca 3d": 1, "the rest": 2}, "shares_of_the_lowest_empty_state_percent": {"Pu 5f": 89, "Pu 6d": 7, "Te 5p": 2, "Ca 3d": 1, "the rest": 1}, "other_spins_edge_below_the_valence_band_top_eV": 0.2, "other_spins_edge_above_the_conduction_band_bottom_eV": 1.27, "top_and_bottom_have_opposite_spins": false}, "structure": {"cell": {"a": 9.407, "c": 9.536}, "sites": [["Ca", "4a", 0, 0, 0], ["Pu", "8d", 0.3759, 0.25, 0.125], ["Te", "16e", 0.0754, 0.1769, 0.3048]], "relaxed_in": "r²SCAN+rVV10", "starting_structure": "a calculated one from the Alexandria database"}, "ground_state": {"method": "r²SCAN+rVV10", "program": "our DFT code", "energy_above_hull_meV_per_atom": 15, "magnetic_order": "ferromagnetic"}, "notes_on_the_results": {"notes": ["Part of Pu 6d lies far down, among the s bands, which pull its lower mark down to −10.8 eV, and can pull its centre too, which comes out at −3.79 eV, so neither is given as a value.", "The remaining notes are on the crystal's structure and ground state.", "The ground state's moments on plutonium are the spins alone, without the orbital moments that spin–orbit coupling brings. The real moments on plutonium, and their order, may be quite different, or they may vanish.", "In r²SCAN+rVV10, a gap as narrow as this crystal's is often half the real one, or less."]}, "run_times": {"this_property": ["Our DFT code, r²SCAN+rVV10 single point with density of states, 2 runs (14 atoms, 5×5×5 k-mesh, 9×9×9 k-mesh for the density of states, spin-polarised): 3.8 to 5.5 min each on 16 vCPUs (Intel Xeon).", "Of these, the runs added for the analysis of the shells (methods run: r²SCAN+rVV10) used 60 vCPU-minutes.", "Of these, the runs added for the analysis of the band edges (methods run: r²SCAN+rVV10) used 89 vCPU-minutes.", "A calculation may also rest on runs that weren't added for it."]}}